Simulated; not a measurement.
{"formula": "KTlMnCl4", "space_group": "P2_1/m", "property": "magnetic ground state among collinear orders", "method": {"name": "r²SCAN+U+rVV10 (U = 1.7 eV on Mn)", "program": "dft", "known_error": "On oxides and halides with a U in our tests, it told rightly whether a magnet has a net moment or is an antiferromagnet in 158 of 184, missed measured ordered moments by 0.3 μB on average, and gave an order to 10 of 11 that really have none. Its competing phases and elements may have used any of our builds. Put on one zero, their energies agreed within 0.13 meV per atom in nine of ten, but about one magnetic run in fifty ended in another state."}, "notes": ["The moments are spins alone, and a site's is that within a sphere whose radius is about 0.4 of its atom's shortest bond.", "A label such as Cl1 counts that element's sites, in the structure's order.", "The values with spin–orbit coupling rest on a further run, with no atom moved and the spins started along c. All the others leave it out.", "In our tests on five chlorides and bromides, the gap in r²SCAN with a U was up to 1.5 eV too narrow.", "With spin–orbit coupling a gap in r²SCAN+U+rVV10 is usually too narrow, so it needn't be nearer the real one than the gap without."], "caution": "Some of these results are doubtful; see the notes after them.", "values": {"magnetic_order": "antiferromagnetic", "kind_of_order_is_decided_in_this_method": true, "net_moment_μB_per_formula_unit": 0.0, "site_moments_μB": {"Mn": [4.29, -4.29], "Cl1": [0.03, -0.03], "Cl2": [0.03, -0.03], "Cl3": [0.04, -0.04]}, "with_spin_orbit": {"sizes_of_spin_moments_μB": {"Mn": 4.29}}, "without_it_on_the_same_k_points": {"sizes_of_spin_moments_μB": {"Mn": 4.29}}, "list_of_orders": [{"order": "the ground state's order (spins opposed in half of the Mn–Mn pairs at 5.55 Å, half at 6.20 Å and all at 7.14 Å)", "energy_meV_per_magnetic_atom": -0.8}, {"order": "spins opposed in all of the Mn–Mn pairs at 5.55 Å, none at 6.20 Å and all at 7.14 Å", "energy_meV_per_magnetic_atom": -0.7}, {"order": "spins opposed in half of the Mn–Mn pairs at 5.55 Å, half at 6.20 Å and none at 7.14 Å", "energy_meV_per_magnetic_atom": -0.7}, {"order": "spins opposed in all of the Mn–Mn pairs at 5.55 Å, all at 6.20 Å and all at 7.14 Å", "energy_meV_per_magnetic_atom": -0.7}, {"order": "parallel spins", "energy_meV_per_magnetic_atom": 0}]}, "structure": {"cell": {"a": 7.142, "b": 6.953, "c": 8.633, "beta": 108.6}, "sites": [["K", "2e", 0.2216, 0.25, 0.0572], ["Tl", "2e", 0.2672, 0.25, 0.5656], ["Mn", "2e", 0.7739, 0.25, 0.2013], ["Cl", "2e", 0.5827, 0.25, 0.3772], ["Cl", "2e", 0.5838, 0.25, 0.9225], ["Cl", "4f", -0.0026, 0.4937, 0.7452]], "relaxed_in": "r²SCAN+U+rVV10 (U = 1.7 eV on Mn)", "starting_structure": "a calculated one from the Alexandria database"}, "ground_state": {"method": "r²SCAN+U+rVV10", "program": "dft", "energy_above_hull_meV_per_atom": 59}, "notes_on_the_results": {"notes": ["By their coarse meshes of k-points, the list's energies can be several meV off.", "The lowest orders that were compared lie within 1 meV per magnetic atom of each other, so in this method the crystal would order only below about 10 K, if at all, unless other pairs of spins couple more strongly.", "Spins are opposed in half of the Mn–Mn pairs at 5.55 Å and in half at 6.20 Å. The spins form alternating (110) layers, 4.9 Å apart.", "This is the lowest state found from ten collinear starts. The list's distances and energies, per Mn, are from rougher runs with fewer k-points, on the structure relaxed from parallel spins. With the full k-points, and relaxed only where that promised a gain, this state lies 0.8 meV per Mn below parallel spins. Relaxing this order promised next to no gain, so its structure is the one to which the parallel start relaxed. The list leaves out further states, from −0.6 up."]}}